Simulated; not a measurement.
{"reaction": "Te(hmds)2 → Te(hmds) + hmds", "what": "Loss of hmds from bis(bis(trimethylsilyl)amido)tellurium as a radical, in the gas", "ligands": {"hmds": "bis(trimethylsilyl)amido"}, "about": "Each species is calculated as one uncharged molecule in vacuum, in its lowest form found, whatever its form in a real solid, liquid or vapour. Molecules are chosen to fill series, and some have never been made.", "series": ["Loss of hmds from M(hmds)2 as a radical, in the gas", "Loss of X from TeX2 as a radical, in the gas", "Loss of hmds from Te(hmds)Z as a radical, in the gas"], "method": {"program": "The DFT code, in Gaussian basis sets, with all electrons and scalar relativity (X2C).", "structures": "Shapes, conformers and spins were searched with the learned potential OrbMol-v2. The lowest few of each spin were then relaxed in PBE0-D3(BJ), which also gave the harmonic vibrations. That used x2c-TZVPPall on C and H, and the energies' basis on other atoms.", "energies": "Single points on those structures, each with a search for lower electronic states, in x2c-TZVPPall (quadruple zeta from K on) with added diffuse functions, and with no counterpoise correction. Open shells are unrestricted, and so is a singlet where that lowers it. Each species has the spin that is lowest in ωB97M-V, which is the main method. ωB97M(2) is a double hybrid.", "thermal_terms": "An ideal gas at 1 bar, of rigid rotors with PBE0-D3(BJ)'s unscaled harmonic vibrations. The entropy of modes under about 100 cm⁻¹ is damped by Grimme's formula. Only one conformer counts, so entropies and free energies of floppy molecules are rough. All the methods share these terms, and the spin–orbit shift.", "charges_and_bond_orders": "Intrinsic charges and spin populations come from the DFT code's own form of intrinsic atomic orbitals, and bond orders are Wiberg–Mayer indices in similar orbitals.", "spin_orbit_coupling": "Its shift is that of self-consistent two-component PBE0, in a triple-zeta basis with spin–orbit core potentials on heavy atoms. A light degenerate radical has its first-order lowering instead, and a free F, Cl or Br atom has its hydride's shift plus that lowering (an atom's from the DFT code's built-in PBE atom)."}, "check_against_measurements": "This reaction counts as unchecked, as the check had too few cases like it. On 36 measured main-group bond enthalpies (nearly all to H, halogens or alkyls, and none of them to Ga or In), ωB97M-V is off by a mean of 10 kJ/mol (3.1%), and passes the marks that were set beforehand.", "check_of_the_search": "Of 139 random reactions that were searched again, with 2.5 times the effort and other random starts, 0 of 263 species and 2 of 32 saddles came out over 4 kJ/mol lower. The largest fall in a barrier was 41 kJ/mol (13%). The reaction enthalpies moved by a mean of 0.1 kJ/mol (0.04%). That leaves out 1 whose repeat hadn't ended.", "products_less_reactants": {"enthalpy_at_298_K_kJ_per_mol": {"ωB97M-V": 241.5, "PBE0-D3(BJ)": 234.9, "r²SCAN-D4": 212.5, "ωB97M(2)": 248.1}, "agreement": "The 4 values agree on its sign. They span 36 kJ/mol, or 15% of ωB97M-V's.", "its_parts_kJ_per_mol": {"ωB97M-V electronic energy": 258.3, "spin–orbit shift": -7.7, "PBE0-D3(BJ) zero-point energy": -11.4, "heating to 298 K": 2.3}, "PBE0-D3(BJ)_entropy_at_298_K_J_per_mol_K": 252, "ωB97M-V_Gibbs_energy_at_1_bar_kJ_per_mol": {"298 K": 166, "500 K": 115, "700 K": 64}, "D3(BJ)_dispersion's_part_of_PBE0's_value_kJ_per_mol": 54.3}, "the_broken_bond_in_PBE0-D3(BJ)": {"ligand": "hmds", "distances_Å": {"Te–N": 2.032}, "bond_order": 0.87, "relaxed_force_constant_N_per_m": 259, "ligand's_intrinsic_charge_e": -0.33, "ligand's_Bader_charge_e": -0.46, "electronic_energy_to_part_the_unrelaxed_fragments_kJ_per_mol": 269, "their_relaxation_afterwards_kJ_per_mol": {"the rest": -5, "the ligand": -13}}, "ceilings_on_the_rate": {"method": "A rough ceiling, as no path was searched: the equilibrium constant, times the rate at which the two products would rejoin if every collision of hard spheres 5 Å across did so, and at most kT/h. A barrier to rejoining, a change of spin or the need to line up makes the real rate lower, perhaps by powers of ten. It's the forward rate alone, in the high-pressure limit, so a small molecule at a reactor's pressure can be far slower, and a surface far faster. The rates aren't checked against measurements, and an error of 10 kJ/mol changes one 8-fold at 300 °C. The methods share their entropies, whose error can be tenfold too, and isn't in the spread.", "200 °C": {"log10_of_the_rate_per_s": {"ωB97M-V": -3.9, "PBE0-D3(BJ)": -3.1, "r²SCAN-D4": -0.7, "ωB97M(2)": -4.6}, "spread_across_methods_in_powers_of_ten": 3.9, "in_ωB97M-V": {"set_by": "the products' parting", "ΔH_kJ_per_mol": 240, "log10_of_the_prefactor_of_exp(−ΔH/RT)_per_s": 22.6}}, "300 °C": {"log10_of_the_rate_per_s": {"ωB97M-V": 0.8, "PBE0-D3(BJ)": 1.4, "r²SCAN-D4": 3.4, "ωB97M(2)": 0.1}, "spread_across_methods_in_powers_of_ten": 3.3, "in_ωB97M-V": {"set_by": "the products' parting", "ΔH_kJ_per_mol": 238, "log10_of_the_prefactor_of_exp(−ΔH/RT)_per_s": 22.5}}, "400 °C": {"log10_of_the_rate_per_s": {"ωB97M-V": 4.0, "PBE0-D3(BJ)": 4.5, "r²SCAN-D4": 6.2, "ωB97M(2)": 3.5}, "spread_across_methods_in_powers_of_ten": 2.8, "in_ωB97M-V": {"set_by": "the products' parting", "ΔH_kJ_per_mol": 237, "log10_of_the_prefactor_of_exp(−ΔH/RT)_per_s": 22.4}}}, "species": [{"species": "Te(hmds)2", "name": "bis(bis(trimethylsilyl)amido)tellurium", "formula": "C12H36N2Si4Te", "spin": "singlet", "starts_relaxed": {"by the learned potential": 48, "by DFT, until clearly higher": 2}, "in_PBE0-D3(BJ)": {"bonds_to_the_centre": [{"ligand": "hmds", "count": 2, "distances_Å": {"Te–N": 2.032}, "bond_order": 0.87, "relaxed_force_constant_N_per_m": 259, "ligand's_intrinsic_charge_e": -0.33}], "angles_degrees": {"N–Te–N": [104]}, "centre's_charge_e": {"intrinsic": 0.65, "Bader": 0.92}, "dipole_moment_D": 0.22, "highest_filled_level_eV": -5.45, "orbital_gap_eV": 4.76, "zero_point_energy_kJ_per_mol": 1204.0, "entropy_at_298_K_J_per_mol_K": 843, "strongest_harmonic_infrared_bands_[cm⁻¹,km/mol]": [[866, 670], [872, 243], [928, 279], [937, 580], [1269, 215]], "atoms_Å": "Te 0.000 0.000 0.000; C 0.277 1.400 -3.876; Si -1.208 0.803 -2.906; C -2.513 0.242 -4.131; C -1.957 2.229 -1.959; N -0.735 -0.496 -1.829; Si -0.906 -2.197 -2.230; C -2.721 -2.659 -2.331; C -0.186 -3.314 -0.910; C -0.085 -2.599 -3.867; H 0.013 2.242 -4.519; H 1.071 1.721 -3.200; H 0.673 0.604 -4.511; H -2.688 1.067 -4.829; H -2.225 -0.628 -4.722; H -3.461 0.022 -3.636; H -1.226 2.785 -1.376; H -2.737 1.882 -1.277; H -2.413 2.923 -2.671; H -3.246 -2.348 -1.424; H -3.231 -2.214 -3.184; H -2.817 -3.745 -2.415; H -0.729 -3.233 0.034; H -0.295 -4.344 -1.264; H 0.868 -3.138 -0.699; H -0.404 -1.930 -4.668; H 1.001 -2.534 -3.789; H -0.342 -3.618 -4.168; C 1.567 4.048 -1.339; Si 1.548 2.864 0.112; C 0.061 3.235 1.187; C 3.032 3.212 1.210; N 1.584 1.194 -0.433; Si 3.073 0.396 -0.912; C 4.173 1.602 -1.838; C 3.961 -0.286 0.587; C 2.749 -1.001 -2.105; H 2.455 3.911 -1.957; H 1.566 5.080 -0.979; H 0.693 3.915 -1.978; H 0.062 2.625 2.092; H -0.899 3.091 0.693; H 0.132 4.283 1.495; H 2.996 4.255 1.536; H 2.995 2.586 2.104; H 3.995 3.052 0.727; H 5.100 1.087 -2.106; H 3.694 1.919 -2.767; H 4.445 2.495 -1.276; H 4.263 0.506 1.273; H 4.855 -0.841 0.294; H 3.305 -0.972 1.130; H 2.193 -0.653 -2.976; H 2.192 -1.817 -1.648; H 3.707 -1.400 -2.449"}}, {"species": "Te(hmds)", "name": "(bis(trimethylsilyl)amido)tellurium", "formula": "C6H18NSi2Te", "spin": "doublet", "⟨S²⟩_in_ωB97M-V": 0.754, "starts_relaxed": {"by the learned potential": 32, "by DFT, until clearly higher": 3}, "in_PBE0-D3(BJ)": {"bonds_to_the_centre": [{"ligand": "hmds", "count": 1, "distances_Å": {"Te–N": 2.006}, "bond_order": 1.14, "relaxed_force_constant_N_per_m": 317, "ligand's_intrinsic_charge_e": -0.19}], "centre's_charge_e": {"intrinsic": 0.19, "Bader": 0.36}, "centre's_intrinsic_spin_population": 0.79, "dipole_moment_D": 1.34, "highest_filled_level_eV": -5.69, "orbital_gap_eV": 2.51, "zero_point_energy_kJ_per_mol": 600.2, "entropy_at_298_K_J_per_mol_K": 566, "strongest_harmonic_infrared_bands_[cm⁻¹,km/mol]": [[837, 104], [861, 142], [881, 395], [922, 428], [1271, 158]], "atoms_Å": "Te 0.000 0.000 0.000; C -2.551 0.745 3.809; Si -0.829 0.524 3.109; C 0.428 1.450 4.144; C -0.429 -1.296 3.172; N -0.764 1.147 1.458; Si -1.033 2.825 0.965; C -2.086 2.885 -0.575; C 0.620 3.647 0.679; C -1.949 3.769 2.300; H -2.814 1.787 3.983; H -2.620 0.219 4.765; H -3.296 0.312 3.137; H 0.410 1.094 5.178; H 1.434 1.285 3.750; H 0.248 2.526 4.159; H -1.111 -1.886 2.558; H -0.532 -1.627 4.209; H 0.587 -1.515 2.842; H -2.336 3.923 -0.810; H -3.021 2.340 -0.424; H -1.576 2.453 -1.436; H 0.489 4.687 0.371; H 1.181 3.130 -0.102; H 1.220 3.637 1.591; H -2.973 3.414 2.419; H -1.998 4.816 1.989; H -1.459 3.741 3.274"}}, {"species": "hmds", "name": "bis(trimethylsilyl)aminyl radical", "formula": "C6H18NSi2", "smiles": "C[Si](C)(C)[N][Si](C)(C)C", "spin": "doublet", "⟨S²⟩_in_ωB97M-V": 0.754}], "run_times": ["search over shapes, conformers and spins, with the learned potential OrbMol-v2, 3 runs (27 to 55 atoms): 36 to 851 s each on 4 vCPUs (AMD EPYC, Intel Xeon).", "PBE0-D3(BJ) relaxations and vibrations, in the DFT code (55 atoms): 1,058 s on 32 vCPUs (Intel Xeon).", "single points in four functionals, with PBE0's charges and bond orders, in the DFT code (55 atoms): 517 s on 32 vCPUs (Intel Xeon).", "PBE0-D3(BJ) relaxations and vibrations, in the DFT code (28 atoms): 934 s on 16 vCPUs (Intel Xeon).", "single points in four functionals, with PBE0's charges and bond orders, in the DFT code (28 atoms): 299 s on 16 vCPUs (AMD EPYC).", "PBE0-D3(BJ) relaxations and vibrations, in the DFT code (27 atoms): 251 s on 8 vCPUs (AMD EPYC).", "single points in four functionals, with PBE0's charges and bond orders, in the DFT code (27 atoms): 218 s on 8 vCPUs (AMD EPYC).", "PBE0 single points without and with spin–orbit coupling, in the DFT code (55 atoms): 90 s on 16 vCPUs (Intel Xeon).", "PBE0 single points without and with spin–orbit coupling, in the DFT code, 2 runs (27 to 28 atoms): 136 to 302 s each on 8 vCPUs (AMD EPYC).", "PBE0-D3(BJ) single points of the two unrelaxed fragments, in the DFT code (28 atoms): 117 s on 16 vCPUs (Intel Xeon)."]}